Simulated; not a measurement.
{"series": "Ions by the loss of NH2 from GeMeₙ(NH2), in the gas", "what_changes": "the number of Me ligands, n", "about": "These values are gathered from the members' own records, and the series may have further members that aren't given here. A pair of members is compared in the methods that have both. The methods disagree on it if two put it in opposite orders, each by more than any stated margin, and it's otherwise too close to tell if one is within that margin. Signs are counted likewise. A percentage is null where the mean size is within the margin. Agreement between methods doesn't show that they're right.", "quantities": [{"quantity": "the threshold at 0 K of dissociative attachment, with the electron on what is lost, in eV", "methods_and_checks": ["A threshold is the least energy that an electron has to bring for the parts at rest, with no barrier or resonance calculated, and a negative one means that the step gives out energy. Single points in PySCF, in a triple-zeta basis with diffuse functions (quadruple zeta for CCSD(T)), on ωB97X-D3(BJ) structures, with a shared spin–orbit shift and, unless the value is vertical, zero-point energy. A member may never have been made. Each ion has the lowest form that any start reached. Other isomers weren't searched for, and may lie lower. Thresholds of attachment aren't checked against measurements."], "members": [{"member": "e⁻ + Ge(NH2) → Ge + NH2⁻", "note": "One determinant may give only part of the spin–orbit lowering of the free Ge, so thresholds that produce it may be too high.", "ωB97M-V": 2.96, "PBE0-D3(BJ)": 3.06, "r²SCAN-D4": 3.08, "B2GP-PLYP-D3(BJ)": 3.0, "CCSD(T)": 2.89}, {"member": "e⁻ + GeMe(NH2) → GeMe + NH2⁻", "ωB97M-V": 3.09, "PBE0-D3(BJ)": 3.15, "r²SCAN-D4": 3.12, "B2GP-PLYP-D3(BJ)": 3.13, "CCSD(T)": 3.08}, {"member": "e⁻ + GeMe2(NH2) → GeMe2 + NH2⁻", "note": "GeMe2 keeps 1 imaginary mode, of up to 65i cm⁻¹, which pushing the atoms that way didn't remove.", "ωB97M-V": 1.8, "PBE0-D3(BJ)": 2.03, "r²SCAN-D4": 2.05, "B2GP-PLYP-D3(BJ)": 1.9, "CCSD(T)": 1.8}, {"member": "e⁻ + GeMe3(NH2) → GeMe3 + NH2⁻", "ωB97M-V": 3.12, "PBE0-D3(BJ)": 3.12, "r²SCAN-D4": 3.02, "B2GP-PLYP-D3(BJ)": 3.13, "CCSD(T)": 3.13}], "agreement": {"margin": 0.05, "all methods": {"on_each_member's_sign": {"agree": 4, "disagree": 0}, "on_each_pair's_order": {"agree": 3, "disagree": 1, "too_close_to_tell": 2}}, "PBE0-D3(BJ) against ωB97M-V": {"on_each_member's_sign": {"agree": 4, "disagree": 0}, "on_each_pair's_order": {"agree": 5, "disagree": 0, "too_close_to_tell": 1}, "mean_difference": 0.0975, "mean_absolute_difference_as_percent_of_the_mean_size": 3.6, "mean_absolute_difference_in_changes_between_members_as_percent_of_their_mean_size": 17.8}, "r²SCAN-D4 against ωB97M-V": {"on_each_member's_sign": {"agree": 4, "disagree": 0}, "on_each_pair's_order": {"agree": 3, "disagree": 1, "too_close_to_tell": 2}, "mean_difference": 0.075, "mean_absolute_difference_as_percent_of_the_mean_size": 4.6, "mean_absolute_difference_in_changes_between_members_as_percent_of_their_mean_size": 27.9}, "B2GP-PLYP-D3(BJ) against ωB97M-V": {"on_each_member's_sign": {"agree": 4, "disagree": 0}, "on_each_pair's_order": {"agree": 5, "disagree": 0, "too_close_to_tell": 1}, "mean_difference": 0.0475, "mean_absolute_difference_as_percent_of_the_mean_size": 1.7, "mean_absolute_difference_in_changes_between_members_as_percent_of_their_mean_size": 6.6}, "CCSD(T) against ωB97M-V": {"on_each_member's_sign": {"agree": 4, "disagree": 0}, "on_each_pair's_order": {"agree": 5, "disagree": 0, "too_close_to_tell": 1}, "mean_difference": -0.0175, "mean_absolute_difference_as_percent_of_the_mean_size": 0.8, "mean_absolute_difference_in_changes_between_members_as_percent_of_their_mean_size": 6.1}}}, {"quantity": "the threshold at 0 K of dissociative ionisation, in eV", "methods_and_checks": ["A threshold is the least energy that an electron has to bring for the parts at rest, with no barrier or resonance calculated, and a negative one means that the step gives out energy. Single points in PySCF, in a triple-zeta basis with diffuse functions (quadruple zeta for CCSD(T)), on ωB97X-D3(BJ) structures, with a shared spin–orbit shift and, unless the value is vertical, zero-point energy. A member may never have been made. Each ion has the lowest form that any start reached. Other isomers weren't searched for, and may lie lower. The check that follows covers only the members that are marked as within it. On 16 measured thresholds of dissociative ionisation (of halomethanes, three hydrides and three carbonyls), ωB97M-V is off by a mean of 0.25 eV (2.1%), which passes the limit of 3% that was set beforehand, as do its trends."], "members": [{"member": "e⁻ + Ge(NH2) → Ge⁺ + NH2 + 2 e⁻", "ωB97M-V": 11.28, "PBE0-D3(BJ)": 11.43, "r²SCAN-D4": 11.56, "B2GP-PLYP-D3(BJ)": 11.36, "CCSD(T)": 11.41}, {"member": "e⁻ + GeMe(NH2) → GeMe⁺ + NH2 + 2 e⁻", "ωB97M-V": 10.66, "PBE0-D3(BJ)": 10.7, "r²SCAN-D4": 10.77, "B2GP-PLYP-D3(BJ)": 10.73, "CCSD(T)": 10.81}, {"member": "e⁻ + GeMe2(NH2) → GeMe2⁺ + NH2 + 2 e⁻", "ωB97M-V": 10.31, "PBE0-D3(BJ)": 10.3, "r²SCAN-D4": 10.31, "B2GP-PLYP-D3(BJ)": 10.35, "CCSD(T)": 10.48}, {"member": "e⁻ + GeMe3(NH2) → GeMe3⁺ + NH2 + 2 e⁻", "ωB97M-V": 10.02, "PBE0-D3(BJ)": 9.93, "r²SCAN-D4": 9.91, "B2GP-PLYP-D3(BJ)": 10.03, "CCSD(T)": 10.18}], "agreement": {"margin": 0.05, "all methods": {"on_each_member's_sign": {"agree": 4, "disagree": 0}, "on_each_pair's_order": {"agree": 6, "disagree": 0}}, "PBE0-D3(BJ) against ωB97M-V": {"on_each_member's_sign": {"agree": 4, "disagree": 0}, "on_each_pair's_order": {"agree": 6, "disagree": 0}, "mean_difference": 0.0225, "mean_absolute_difference_as_percent_of_the_mean_size": 0.7, "mean_absolute_difference_in_changes_between_members_as_percent_of_their_mean_size": 18.6}, "r²SCAN-D4 against ωB97M-V": {"on_each_member's_sign": {"agree": 4, "disagree": 0}, "on_each_pair's_order": {"agree": 6, "disagree": 0}, "mean_difference": 0.07, "mean_absolute_difference_as_percent_of_the_mean_size": 1.2, "mean_absolute_difference_in_changes_between_members_as_percent_of_their_mean_size": 31.0}, "B2GP-PLYP-D3(BJ) against ωB97M-V": {"on_each_member's_sign": {"agree": 4, "disagree": 0}, "on_each_pair's_order": {"agree": 6, "disagree": 0}, "mean_difference": 0.05, "mean_absolute_difference_as_percent_of_the_mean_size": 0.5, "mean_absolute_difference_in_changes_between_members_as_percent_of_their_mean_size": 5.8}, "CCSD(T) against ωB97M-V": {"on_each_member's_sign": {"agree": 4, "disagree": 0}, "on_each_pair's_order": {"agree": 6, "disagree": 0}, "mean_difference": 0.153, "mean_absolute_difference_as_percent_of_the_mean_size": 1.4, "mean_absolute_difference_in_changes_between_members_as_percent_of_their_mean_size": 3.1}}}, {"quantity": "the threshold at 0 K of dissociative attachment, with the electron on what remains, in eV", "methods_and_checks": ["A threshold is the least energy that an electron has to bring for the parts at rest, with no barrier or resonance calculated, and a negative one means that the step gives out energy. Single points in PySCF, in a triple-zeta basis with diffuse functions (quadruple zeta for CCSD(T)), on ωB97X-D3(BJ) structures, with a shared spin–orbit shift and, unless the value is vertical, zero-point energy. A member may never have been made. Each ion has the lowest form that any start reached. Other isomers weren't searched for, and may lie lower. Thresholds of attachment aren't checked against measurements."], "members": [{"member": "e⁻ + Ge(NH2) → Ge⁻ + NH2", "ωB97M-V": 2.47, "PBE0-D3(BJ)": 2.29, "r²SCAN-D4": 2.17, "B2GP-PLYP-D3(BJ)": 2.48, "CCSD(T)": 2.34}, {"member": "e⁻ + GeMe(NH2) → GeMe⁻ + NH2", "ωB97M-V": 3.05, "PBE0-D3(BJ)": 2.84, "r²SCAN-D4": 2.69, "B2GP-PLYP-D3(BJ)": 3.03, "CCSD(T)": 2.97}, {"member": "e⁻ + GeMe2(NH2) → GeMe2⁻ + NH2", "ωB97M-V": 2.01, "PBE0-D3(BJ)": 1.99, "r²SCAN-D4": 1.9, "B2GP-PLYP-D3(BJ)": 2.05, "CCSD(T)": 1.99}, {"member": "e⁻ + GeMe3(NH2) → GeMe3⁻ + NH2", "ωB97M-V": 2.57, "PBE0-D3(BJ)": 2.56, "r²SCAN-D4": 2.42, "B2GP-PLYP-D3(BJ)": 2.62, "CCSD(T)": 2.59}], "agreement": {"margin": 0.05, "all methods": {"on_each_member's_sign": {"agree": 4, "disagree": 0}, "on_each_pair's_order": {"agree": 6, "disagree": 0}}, "PBE0-D3(BJ) against ωB97M-V": {"on_each_member's_sign": {"agree": 4, "disagree": 0}, "on_each_pair's_order": {"agree": 6, "disagree": 0}, "mean_difference": -0.105, "mean_absolute_difference_as_percent_of_the_mean_size": 4.2, "mean_absolute_difference_in_changes_between_members_as_percent_of_their_mean_size": 23.6}, "r²SCAN-D4 against ωB97M-V": {"on_each_member's_sign": {"agree": 4, "disagree": 0}, "on_each_pair's_order": {"agree": 6, "disagree": 0}, "mean_difference": -0.23, "mean_absolute_difference_as_percent_of_the_mean_size": 9.1, "mean_absolute_difference_in_changes_between_members_as_percent_of_their_mean_size": 28.0}, "B2GP-PLYP-D3(BJ) against ωB97M-V": {"on_each_member's_sign": {"agree": 4, "disagree": 0}, "on_each_pair's_order": {"agree": 6, "disagree": 0}, "mean_difference": 0.02, "mean_absolute_difference_as_percent_of_the_mean_size": 1.2, "mean_absolute_difference_in_changes_between_members_as_percent_of_their_mean_size": 7.5}, "CCSD(T) against ωB97M-V": {"on_each_member's_sign": {"agree": 4, "disagree": 0}, "on_each_pair's_order": {"agree": 6, "disagree": 0}, "mean_difference": -0.0525, "mean_absolute_difference_as_percent_of_the_mean_size": 2.5, "mean_absolute_difference_in_changes_between_members_as_percent_of_their_mean_size": 15.8}}}]}